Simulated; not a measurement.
{"material": "amorphous TiO₂", "defect": "interstitial K", "method": "These results are calculated by density functional theory, in the hybrid HSE06 unless a key names another functional. The film is modelled by 6 periodic cells, with no surface, which were chosen from 8 for a low energy and a wide gap. First the learned potential PET-MAD-S 1.6 quenched them from the melt at about 50 K/ps, with springs to keep hot anions from pairing. r²SCAN then aged each by keeping whichever of over 100 local disturbances lowered it, and r²SCAN+rVV10 relaxed it to zero stress. Plain r²SCAN then relaxed its atoms once more. Each site is a random hollow of a cell. The film only relaxes about the defect, and isn't melted or annealed with it, so an impurity that was there during growth may be bonded otherwise. The search can move the defect by a bond or more, and to another place at each charge. Our plane-wave PAW DFT code relaxed each charge at fixed volume and spin, first in r²SCAN (500 eV) from distorted starts and from the neighbouring charges' structures, and then in HSE06 (450 eV) from the best of those, at Γ. Spin–orbit coupling and zero-point motion are left out. Charged cells have Kumagai and Oba's correction, and vertical levels that of Gake et al., both in our own code, with the film's dielectric constants from perturbation theory in r²SCAN, at Γ in one to three of its cells.", "known_error": "In our tests, mostly on vacancies, H and main-group guests in oxides and nitrides, a site's thermodynamic level in HSE06 moved by 0.05 eV in VASP at the same structures (root mean square), by 0.2 in a cell four times as large, and by 0.2 with 60% more starts, which moved a mean of six sites by 0.1. Most hardly moved, and a few by 1 eV or more. Those starts moved HSE06's vertical levels by 0.4 eV, and formation energies in both HSE06 and r²SCAN by 0.2, apart from two sites in Si₃N₄. Where we compared them, HSE06's gaps of such cells lay from about 1.5 eV under measured ones (SiO₂ and AlN) to about 1 over (Nb₂O₅), so whether a level near an edge is in a real film's gap isn't settled.", "check_against_measurements": "In HSE06, eleven vertical levels in amorphous oxides were 0.9 eV from measured absorption, photoemission and detrapping energies (root mean square), which misses our bar of 0.6, though an absorption also has the attraction that these leave out. The error in a change was 1.2 eV, against 2.1 for predicting none. HSE06's thermodynamic levels in two silicate glasses failed against redox potentials in melts: under 80% of pairs were in order, and changes were worse than predicting none. A melt compensates each charge and these cells don't, and the errors follow the defect's charge, by about 1 eV for each unit.", "definitions": "A level is the Fermi level at which two relaxed charges are equal in energy, whatever barrier lies between them. A vertical level keeps the atoms of its first charge, and has no attraction between electron and hole. Each method's edges are its own highest filled and lowest empty levels of the same cell with nothing added. They can be tail states, and they and the film's own traps can lie on the miscoordinated atoms that a fast quench leaves. U is the level at which a charge gains an electron less that at which it loses one. It is given only at sites where every carrier is on or beside the defect, and the spin on the K changes in both steps with no bond between anions made or broken, so its mean needn't be the difference of the mean levels. A carrier counts as spread if under about half of it lies in a sphere of 15 atoms' volume. So small a cell can't hold a shallow, hydrogen-like state. A state with no unpaired electron is spin-restricted. Each method has its own state of each charge, which is the lowest that it found, except that one with a spread carrier has to be 0.7 eV lower to count, and one with a carrier trapped elsewhere 0.5 eV. Charges that weren't tried can be lower, as the film itself can trap further carriers. A bond is any contact within 0.45 Å of the covalent radii's sum that no third atom bridges at over 80°. Formation energies have the Fermi level at the method's own valence edge, and exchange atoms with bcc K. They leave out what the glass itself gained, where undoing the defect shows a gain. If the K held all the change, its formal valence would be the charge. An atom's spin or share is that in its Voronoi cell.", "charges_tried": ["+1", "0"], "site": "4 of 6", "place_angstrom": [1.2, 4.65, 4.2], "the_host_cells_atoms_by_number_of_bonds_in_r2scan": {"O": {"2": 16, "3": 46, "4": 10}, "Ti": {"4": 2, "5": 7, "6": 22, "7": 5}}, "structure_before_relaxing_made_from_the_r2scan_host": {"lattice_angstrom": [[10.589, 0.21, 0.247], [0.209, 10.843, 0.093], [0.248, 0.098, 10.787]], "positions_angstrom": {"O1": [4.36, 4.48, 0.69], "O2": [4.4, 3.55, 3.91], "O3": [6.6, 5.68, 9.8], "O4": [8.26, 1.69, 6.59], "O5": [0.23, 1.23, 9.55], "O6": [7.53, 3.65, 0.26], "O7": [5.27, 7.75, 9.95], "O8": [6.3, 8.4, 4.4], "O9": [2.71, 1.0, 9.96], "O10": [9.65, 1.86, 1.42], "O11": [5.15, 6.38, 3.42], "O12": [9.17, 4.1, 5.79], "O13": [9.73, 1.47, 4.36], "O14": [2.16, 7.64, 7.29], "O15": [6.7, 1.44, 4.33], "O16": [5.92, 8.26, 1.43], "O17": [1.65, 4.91, 0.65], "O18": [1.21, 3.0, 5.16], "O19": [9.97, 8.36, 7.82], "O20": [5.02, 11.01, 8.32], "O21": [1.53, 2.36, 2.55], "O22": [9.52, 4.67, 0.93], "O23": [6.15, 6.33, 6.13], "O24": [5.36, 10.74, 5.59], "O25": [3.48, 8.51, 4.7], "O26": [8.58, 3.46, 3.26], "O27": [1.55, 10.95, 1.4], "O28": [8.72, 2.81, 9.04], "O29": [8.7, 8.13, 2.75], "O30": [2.65, 4.91, 3.05], "O31": [4.94, 8.17, 7.07], "O32": [1.84, 6.01, 9.26], "O33": [10.25, 10.26, 3.14], "O34": [4.23, 5.68, 8.46], "O35": [10.91, 2.48, 7.53], "O36": [5.1, 2.55, 6.89], "O37": [10.17, 9.68, 0.49], "O38": [9.34, 7.13, 9.93], "O39": [0.26, 6.91, 0.8], "O40": [6.67, 3.71, 5.25], "O41": [6.74, 1.2, 0.63], "O42": [2.88, 9.31, 10.65], "O43": [2.73, 1.71, 7.47], "O44": [11.11, 8.79, 5.41], "O45": [5.82, 2.89, 9.52], "O46": [7.45, 5.16, 7.65], "O47": [3.3, 1.69, 4.91], "O48": [8.9, 10.67, 8.82], "O49": [8.42, 9.99, 5.31], "O50": [7.3, 6.3, 1.31], "O51": [4.2, 1.84, 1.37], "O52": [4.95, 10.31, 0.23], "O53": [2.67, 10.22, 6.71], "O54": [0.58, 3.67, 9.79], "O55": [10.02, 5.3, 8.28], "O56": [1.89, 4.13, 7.5], "O57": [6.98, 10.3, 2.7], "O58": [10.8, 6.26, 3.55], "O59": [3.26, 3.32, 9.47], "O60": [7.68, 5.84, 3.73], "O61": [0.97, 5.72, 5.89], "O62": [1.43, 8.18, 2.59], "O63": [10.82, 11.07, 6.74], "O64": [1.62, 10.93, 4.31], "O65": [6.15, 3.85, 2.23], "O66": [8.93, 6.74, 6.02], "O67": [0.88, 9.55, 8.85], "O68": [3.35, 6.85, 1.35], "O69": [7.35, 7.69, 8.48], "O70": [3.64, 5.91, 5.79], "O71": [7.95, 9.17, 10.67], "O72": [3.68, 9.83, 2.31], "Ti73": [6.67, 10.25, 0.93], "Ti74": [4.72, 7.19, 5.14], "Ti75": [4.5, 4.93, 2.55], "Ti76": [3.33, 4.97, 10.17], "Ti77": [9.33, 1.34, 7.91], "Ti78": [10.54, 7.0, 5.12], "Ti79": [0.19, 1.1, 2.45], "Ti80": [3.29, 0.39, 0.86], "Ti81": [7.06, 7.41, 10.6], "Ti82": [7.59, 5.26, 5.56], "Ti83": [10.26, 8.7, 2.05], "Ti84": [9.67, 3.01, 10.75], "Ti85": [5.87, 6.61, 8.03], "Ti86": [2.47, 3.14, 3.86], "Ti87": [4.48, 9.92, 6.96], "Ti88": [1.69, 1.22, 5.97], "Ti89": [2.62, 5.83, 7.33], "Ti90": [1.63, 6.22, 1.99], "Ti91": [8.24, 2.57, 4.84], "Ti92": [4.11, 8.37, 0.59], "Ti93": [1.15, 9.03, 7.07], "Ti94": [7.24, 4.03, 9.18], "Ti95": [2.43, 9.41, 3.56], "Ti96": [5.74, 2.72, 0.76], "Ti97": [8.95, 6.79, 8.0], "Ti98": [1.48, 10.5, 10.35], "Ti99": [6.82, 10.24, 4.49], "Ti100": [10.8, 4.31, 6.84], "Ti101": [9.6, 9.2, 9.55], "Ti102": [10.9, 5.87, 10.48], "Ti103": [1.59, 2.42, 8.87], "Ti104": [5.2, 2.29, 5.07], "Ti105": [4.44, 1.93, 8.4], "Ti106": [7.01, 7.44, 2.92], "Ti107": [10.11, 10.49, 5.02], "Ti108": [7.96, 4.62, 2.05], "K109": [1.2, 4.65, 4.2]}}, "gap_in_hse06_ev": 4.23, "gap_in_r2scan_ev": 2.96, "levels": [{"charges": "+1/0", "above_valence_edge_in_hse06_ev": 3.53, "below_conduction_edge_in_hse06_ev": 0.7, "above_valence_edge_in_r2scan_ev": 2.84, "notes_on_hse06": ["Here a carrier lies mainly on the film's atoms beyond the defect's first neighbours at charge 0, in a trap that the film has anyway or that the defect made."]}], "states_in_hse06": [{"charge": "+1", "unpaired_electrons": 0, "lowest_of_the_charges_tried_at_fermi_levels": "below 3.53 eV", "formation_energy_in_r2scan_ev": -4.1, "correction_included_in_hse06_ev": 0.28, "bonds_of_the_added_K": "O at 2.58, O at 2.63, O at 2.68, O at 2.69, O at 2.70, O at 2.71, O at 2.78, O at 2.95, O at 2.97 Å", "unpaired_electrons_tried_in_either_method": [0], "starts": {"HSE06": 1, "r²SCAN": 9}, "largest_force_ev_per_angstrom": 0.025, "relaxed_positions_of_atoms_that_moved_over_0.15_angstrom": {"O1": [4.35, 4.52, 0.85], "O2": [4.13, 3.23, 3.87], "O7": [5.36, 7.95, 9.77], "O9": [2.48, 1.11, 10.17], "O12": [9.19, 4.07, 5.61], "O13": [9.68, 1.34, 4.21], "O14": [1.95, 7.46, 7.27], "O15": [6.63, 1.37, 4.55], "O16": [5.78, 8.17, 1.38], "O18": [1.52, 2.54, 5.0], "O20": [4.99, 11.09, 8.52], "O21": [1.62, 1.95, 2.33], "O24": [5.69, 10.33, 5.97], "O25": [3.65, 8.65, 4.71], "O27": [1.57, 10.56, 1.44], "O29": [8.45, 8.18, 2.52], "O30": [2.75, 5.44, 2.91], "O31": [4.85, 8.07, 7.16], "O33": [10.44, 9.99, 3.25], "O36": [5.17, 2.66, 7.02], "O38": [9.39, 6.88, 9.89], "O39": [0.41, 7.08, 0.68], "O41": [6.56, 1.12, 0.6], "O42": [2.85, 9.34, 10.22], "O43": [2.72, 1.69, 7.64], "O44": [11.17, 8.83, 5.56], "O47": [3.68, 1.27, 5.31], "O51": [4.12, 2.06, 1.27], "O52": [4.64, 10.29, 0.65], "O53": [2.69, 10.11, 6.91], "O55": [10.16, 5.32, 7.89], "O56": [1.99, 4.2, 7.26], "O57": [6.81, 10.34, 2.77], "O58": [10.95, 7.28, 3.32], "O61": [0.87, 5.51, 5.26], "O62": [2.75, 8.34, 2.15], "O67": [0.73, 9.55, 8.88], "O68": [3.25, 6.72, 0.39], "O72": [3.72, 10.99, 3.01], "Ti73": [6.5, 10.2, 1.05], "Ti75": [4.41, 4.75, 2.69], "Ti76": [3.29, 5.05, 10.32], "Ti78": [10.56, 7.15, 5.09], "Ti79": [0.14, 0.82, 2.35], "Ti80": [3.09, 0.66, 1.02], "Ti83": [10.05, 8.58, 2.05], "Ti86": [2.8, 1.87, 3.8], "Ti87": [4.53, 9.88, 7.21], "Ti88": [1.69, 1.1, 6.18], "Ti89": [2.77, 5.81, 7.44], "Ti90": [1.97, 6.62, 1.77], "Ti92": [3.94, 8.44, 0.27], "Ti95": [2.73, 9.58, 3.55], "Ti99": [6.86, 10.11, 4.6], "Ti100": [10.91, 4.32, 6.67], "Ti101": [9.45, 9.3, 9.56], "Ti104": [5.28, 2.4, 5.22], "Ti106": [6.79, 7.3, 2.84], "K109": [0.39, 4.12, 3.01]}}, {"charge": "0", "unpaired_electrons": 1, "carriers": "some trapped elsewhere in the film", "lowest_of_the_charges_tried_at_fermi_levels": "above 3.53 eV", "formation_energy_in_r2scan_ev": -1.25, "bonds_of_the_added_K": "O at 2.62, O at 2.63, O at 2.64, O at 2.67, O at 2.68, O at 2.68, O at 2.72, O at 2.98, O at 2.99 Å", "atoms_with_most_spin": [{"atom": "Ti88", "spin": 0.68, "from_the_added_atom_angstrom": 4.6, "bonds": "O at 1.95, O at 2.03, O at 2.09, O at 2.10, O at 2.11, O at 2.14, O at 2.15 Å"}, {"atom": "Ti86", "spin": 0.12, "from_the_added_atom_angstrom": 3.3, "bonds": "O at 1.82, O at 1.86, O at 1.91, O at 1.94, O at 2.19, O at 2.25 Å"}], "other_minima": [{"uncorrected_energy_over_this_in_hse06_ev": 0.18, "unpaired_electrons": 1}], "unpaired_electrons_tried_in_either_method": [1], "starts": {"HSE06": 2, "r²SCAN": 24}, "largest_force_ev_per_angstrom": 0.037, "relaxed_positions_of_atoms_that_moved_over_0.15_angstrom": {"O1": [4.34, 4.53, 0.86], "O2": [4.09, 3.24, 3.88], "O7": [5.35, 7.96, 9.78], "O9": [2.43, 1.1, 10.24], "O10": [9.76, 1.75, 1.37], "O12": [9.18, 4.07, 5.58], "O13": [9.66, 1.34, 4.22], "O14": [1.92, 7.45, 7.27], "O15": [6.6, 1.37, 4.56], "O16": [5.77, 8.16, 1.38], "O18": [1.42, 2.68, 4.98], "O20": [5.02, 11.1, 8.52], "O21": [1.66, 1.92, 2.3], "O24": [5.64, 10.3, 5.96], "O25": [3.61, 8.64, 4.7], "O26": [8.52, 3.33, 3.17], "O27": [1.56, 10.49, 1.49], "O29": [8.43, 8.16, 2.51], "O30": [2.75, 5.46, 2.9], "O31": [4.84, 8.06, 7.16], "O32": [1.82, 5.85, 9.25], "O33": [10.35, 9.99, 3.25], "O36": [5.2, 2.69, 7.02], "O38": [9.39, 6.77, 9.89], "O39": [0.4, 7.08, 0.66], "O41": [6.57, 1.11, 0.59], "O42": [2.83, 9.33, 10.2], "O43": [2.76, 1.71, 7.7], "O44": [11.14, 8.83, 5.56], "O47": [3.68, 1.3, 5.36], "O48": [8.81, 10.8, 8.85], "O51": [4.14, 2.07, 1.23], "O52": [4.61, 10.3, 0.66], "O53": [2.69, 10.08, 6.95], "O55": [10.2, 5.32, 7.81], "O56": [2.04, 4.21, 7.2], "O57": [6.79, 10.34, 2.75], "O58": [10.96, 7.31, 3.29], "O61": [0.86, 5.52, 5.2], "O62": [2.8, 8.32, 2.12], "O67": [0.7, 9.57, 8.89], "O68": [3.24, 6.72, 0.36], "O72": [3.73, 10.98, 3.03], "Ti73": [6.47, 10.2, 1.04], "Ti75": [4.4, 4.74, 2.7], "Ti76": [3.3, 5.03, 10.31], "Ti78": [10.55, 7.15, 5.06], "Ti79": [0.15, 0.79, 2.38], "Ti80": [3.06, 0.7, 1.09], "Ti83": [10.03, 8.59, 2.05], "Ti86": [2.68, 1.91, 3.92], "Ti87": [4.52, 9.88, 7.24], "Ti88": [1.75, 1.07, 6.16], "Ti89": [2.78, 5.83, 7.44], "Ti90": [1.97, 6.63, 1.74], "Ti92": [3.92, 8.45, 0.28], "Ti95": [2.73, 9.59, 3.52], "Ti100": [11.0, 4.27, 6.6], "Ti101": [9.42, 9.33, 9.54], "Ti104": [5.26, 2.41, 5.21], "Ti106": [6.77, 7.29, 2.84], "K109": [0.38, 4.11, 2.96]}}]}